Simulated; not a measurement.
{"formula": "In6Sn5", "space_group": "C2/m", "property": "relaxed structure and formation energy", "method": {"name": "r²SCAN", "program": "dft", "known_error": "On alloys and other crystals with few anions or none in our tests, it missed measured formation enthalpies by 0.05 eV per atom and volumes by 1.5% on average. Its competing phases and elements may have used any of our builds. Put on one zero, their energies agreed within 0.13 meV per atom in nine of ten, but about one magnetic run in fifty ended in another state."}, "notes": ["The hull is built from a list of measured and predicted phases of these elements, in the same method. Most of those were relaxed by a learned potential and then loosely by DFT, which in a few left the potential's cell as it was.", "The states at the Fermi level are averaged over about 0.1 eV.", "A label such as In1 counts that element's sites, in the structure's order.", "The formation energy is relative to tetragonal In and grey Sn.", "Our list of phases has no other structure of this formula, so none was compared.", "r²SCAN puts grey tin, the reference for Sn, about 0.1 eV per atom too far below white tin, the metal (against the real difference in Mehl et al., arXiv:2010.07168). So a metal's formation energy can be about 0.1 eV too high for each Sn atom, as our fit to measured intermetallics also finds, with a wide scatter. That changes its energy above the hull only where elemental Sn is a competing phase."], "caution": "Some of these results are doubtful; see the notes after them.", "structure": {"cell": {"a": 6.551, "b": 11.369, "c": 9.263, "beta": 118.35}, "sites": [["In", "4i", 0.4788, 0, 0.7768], ["In", "8j", 0.0225, 0.1383, 0.7061], ["Sn", "2a", 0, 0, 0], ["Sn", "4g", 0, 0.278, 0], ["Sn", "4h", 0, 0.3551, 0.5]], "relaxed_in": "r²SCAN", "before_relaxation": {"source": "a calculated one from the Alexandria database", "space_group": "C2/m", "cell": {"a": 5.757, "b": 12.076, "c": 9.065, "beta": 98.84}, "sites": [["In", "4i", 0.4903, 0, 0.8058], ["In", "8j", 0.0187, 0.1469, 0.6932], ["Sn", "2a", 0, 0, 0], ["Sn", "4g", 0, 0.2827, 0], ["Sn", "4h", 0, 0.3707, 0.5]]}}, "values": {"formation_energy_eV_per_atom": 0.073, "energy_above_hull_meV_per_atom": 84, "cohesive_energy_eV_per_atom": 2.72, "band_gap_eV": 0.0, "states_at_fermi_level_per_eV_per_atom": 0.45, "unenhanced_sommerfeld_coefficient_mJ_per_K2_per_mol_of_atoms": 1.06, "density_g_per_cm3": 7.02, "volume_Å3_per_atom": 27.6, "magnetic_order": "none", "formation_energy_with_spin_orbit_eV_per_atom": 0.073, "band_gap_with_spin_orbit_eV": 0.0, "states_at_fermi_level_with_spin_orbit_per_eV_per_atom": 0.44, "dimensions_of_bonding": 3, "is_polar": false, "nearest_neighbours_Å": {"In–Sn": 3.03, "Sn–Sn": 3.16}, "neighbours": {"In1": "5 Sn (1 at 3.04, 2 at 3.11 and 2 at 3.22 Å) and 2 In at 3.16 Å", "In2": "5 Sn at 3.03 to 3.21 Å and 3 In (1 at 3.15, 1 at 3.16 and 1 at 3.69 Å)", "Sn1": "6 In (2 at 3.04 and 4 at 3.21 Å) and 2 Sn at 3.16 Å", "Sn2": "3 Sn (1 at 3.16 and 2 at 3.34 Å) and 6 In (2 at 3.16, 2 at 3.21 and 2 at 3.22 Å)", "Sn3": "6 In (2 at 3.03, 2 at 3.08 and 2 at 3.11 Å) and 1 Sn at 3.29 Å"}, "lowest_mixture_of_other_formulas": [{"formula": "In", "space_group": "Cmce", "share_of_atoms": 0.545, "formation_energy_eV_per_atom": -0.019, "lies_below_the_elements_reference": true, "structure_is_by_analogy": true}, {"formula": "Sn", "share_of_atoms": 0.455}], "energy_above_that_mixture_meV_per_atom": 84}, "notes_on_the_results": {"notes": ["DFT reaches this structure both by itself and after a learned potential has taken the relaxation's first steps. No distortion of lower symmetry was looked for, except any that an order of spins or orbitals brings, so the crystal may be unstable against one.", "The values with spin–orbit coupling rest on a further run, with no atom moved. All the others leave it out. The coupling's change in the states at the Fermi level is only rough, above all near a band's edge, since its tetrahedra aren't corrected for the bands' curvature.", "The crystal's relaxation moved far from the starting structure.", "No moments survive from a start with parallel spins."]}, "run_times": {"relaxation_and_ground_state": ["The learned potential PET-MAD, first guess at the structure, which DFT may not use (11 atoms): 14 s on 4 vCPUs (AMD EPYC).", "r²SCAN single point, 3 runs (11 atoms): from 24 s (30 k-points, spin-polarised) to 26 s (96 k-points, light settings) on 4 vCPUs (Intel Xeon), summing to 76 s.", "r²SCAN single point, 2 runs (11 atoms): 7 s (324 k-points) and 17 s (96 k-points, spin-polarised, light settings) on 16 vCPUs.", "r²SCAN relaxation, 6 runs (11 atoms): from 11 s (48 k-points, 6 steps) to 56 s (160 k-points, 17 steps) on 16 vCPUs (Intel Xeon), summing to 3.0 min.", "r²SCAN single point with band energies (11 atoms, 180 k-points, bands at 217 k-points): 9 s on 16 vCPUs (AMD EPYC).", "r²SCAN single point with density of states (11 atoms, 80 k-points, 640-point k-mesh for the density of states): 22 s on 16 vCPUs (Intel Xeon).", "r²SCAN+SOC single point with density of states (11 atoms, 80 k-points, 640-point k-mesh for the density of states): 70 s on 16 vCPUs (Intel Xeon).", "Together these used 87 vCPU-minutes."]}}